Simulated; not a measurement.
{"formula": "AgInBi", "space_group": "F-43m", "property": "plasma frequency and Fermi velocity", "method": {"name": "r²SCAN+rVV10", "program": "The DFT code and BoltzTraP2 26.3.1", "known_error": "In our tests on 28 metals, its plasma frequencies missed the measured ones by 13% in the median and were mostly too high, most of all in the magnets Fe and FeSn, at 1.7 and 2.6 times the measured."}, "notes": ["BoltzTraP2 interpolated the bands from 1440 irreducible k-points. The sums over the Fermi surface are at 300 K, without spin–orbit coupling. The plasma frequency is Drude's, unscreened. All electrons are taken to have one mean free path λ, which isn't calculated. Correlations that make electrons heavier are left out."], "values": {"plasma_frequency_eV": 7.33, "rms_fermi_velocity_1e5_m_per_s": 10.8, "resistivity_times_mean_free_path_1e-16_ohm_m2": 10.4}, "structure": {"cell": {"a": 6.814}, "sites": [["Ag", "4a", 0, 0, 0], ["In", "4c", 0.25, 0.25, 0.25], ["Bi", "4d", 0.75, 0.75, 0.75]], "relaxed_in": "r²SCAN+rVV10", "starting_structure": "a calculated one from the Alexandria database"}, "ground_state": {"method": "r²SCAN+rVV10", "program": "dft", "energy_above_hull_meV_per_atom": 110, "magnetic_order": "none"}, "notes_on_the_results": {"notes": ["On their own k-mesh, these sums have 0.47 states per eV and atom at the Fermi level."]}, "run_times": {"this_property": ["r²SCAN+rVV10 single point with band energies, 8 runs (3 atoms, 8×8×8 k-mesh): from 11 s (bands at 45 k-points) to 33 s (bands at 320 k-points) on 4 vCPUs (Intel Xeon), summing to 3.0 min.", "r²SCAN+rVV10 single point with band energies (3 atoms, 8×8×8 k-mesh, bands at 1,440 k-points): 16 s on 16 vCPUs (Intel Xeon).", "BoltzTraP2, band interpolation and Boltzmann transport, 5 runs (3 atoms, 3 bands): from 6 s (220 irreducible k-points) to 27 s (1,440 irreducible k-points) on 4 vCPUs (AMD EPYC), summing to 56 s.", "Together these used 20 vCPU-minutes."]}}